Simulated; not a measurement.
{"material": "amorphous Si₁₀Te₅₀S₄₀", "nominal_atomic_percent": {"S": 40.0, "Si": 10.0, "Te": 50.0}, "how_its_cells_were_made": "A learned potential (a NEP) cooled 6 melts of about 100 atoms (starting temperature 1200 K) at 0.7 K/ps, under 0.3 GPa, and another, PET-MAD, annealed them. VASP, in r²SCAN+rVV10 without spin, then relaxed each glass's atoms and volume at 0 K. The melts were cooled under a load, which was chosen to bring six trial glasses near their measured densities. So fast a quench leaves more disorder than a real glass has, and the composition may really crystallise or unmix.", "cells": 6, "density": {"method": "The volume that VASP's r²SCAN+rVV10 gave after the learned potential's quench.", "known_error": "It was about 4% under the measured density in 32 chalcogenide glasses and films.", "g_per_cm3": 4.2}, "thermal_conductivity": {"method": "Calculated by the harmonic theory of Allen and Feldman, in r²SCAN+rVV10 without spin, by our plane-wave PAW DFT code. That relaxed each cell's atoms again at its volume, to 0.003 eV/Å, and found its force constants by perturbation theory, at 300 eV and Γ. They were interpolated to 4×4×4 wavevectors, with the long-ranged forces of the Born charges. Those forces are left out in cells 2, 3 and 5, where the filled and empty levels at that k-point, which may be a defect's, lie within 0.5 eV, and the levels there are smeared by 0.05 eV. A mode's diffusivity sums its couplings to the others by the heat flux, and we gave that sum's delta function a Gaussian's standard deviation of 0.41 to 0.43 meV, which is four spacings of the lower half of the modes. The modes have Bose–Einstein statistics, and the structure is frozen at every temperature. Anharmonicity, the long free paths of sound waves, any electrons' heat and a film's interfaces are left out.", "known_error": "It usually reads low, and it failed its check on changes. For about 35 chalcogenide glasses and films at room temperature, it gave a median of about 0.75 of the measured value, and 0.6 to 1.15 for eight in ten. Most bulk selenides read about 0.7, as did Ge₂Sb₂Te₅, the best-measured film, while one laboratory's films and two Te-rich glasses mostly read high. It followed the changes among bulk Ge–Ga–Se glasses, but among like tellurides it did worse than assuming none. Other temperatures are unchecked, and many such glasses soften or crystallise below 600 K.", "numerical_tests": "In tests on about ten chalcogenide cells, another k-point moved the value at 300 K by up to 4%, and the recommended 500 eV by about 1% at most. Leaving out the Born charges' forces lowered it by 2 to 6%. VASP's force constants, with our own sum, gave 7% more in one cell. Twice the atoms moved GeSe₂'s by −1 ± 3%.", "cautions": ["Some of these results are doubtful; see the notes after them."], "at_300_k_w_per_m_k": 0.143, "its_standard_error_over_the_cells": 0.004, "by_cell_at_300_k_w_per_m_k": {"1": 0.147, "2": 0.136, "3": 0.133, "4": 0.134, "5": 0.146, "6": 0.16}, "thermal_diffusivity_at_300_k_mm2_per_s": 0.118, "by_temperature_w_per_m_k": {"100 K": 0.129, "150 K": 0.136, "200 K": 0.14, "250 K": 0.141, "300 K": 0.143, "400 K": 0.144, "500 K": 0.145, "600 K": 0.145}, "notes_on_the_results": {"cautions": ["In cells 3 and 4, some interpolated modes away from Γ are imaginary, and are left out."]}}, "minimum_thermal_conductivity": {"method": "Cahill and Pohl's formula, for comparison, with the speeds of sound from Voigt's averages of VASP's r²SCAN+rVV10 elastic constants. For those a learned potential proposed how the ions follow a strain.", "known_error": "It reads high. For about 35 chalcogenides, the value at 300 K was a median 1.3 times the measured one, and 1.1 to 2.1 for eight in ten. Such cells' Young's moduli average about 14% under the measured ones, so the speeds are probably a little low.", "longitudinal_and_transverse_speeds_km_per_s": [2.31, 1.25], "at_300_k_w_per_m_k": 0.26, "at_high_temperature_w_per_m_k": 0.27}, "thermodynamics": {"method": "Our harmonic sums over the same r²SCAN+rVV10 modes of our DFT code, at constant volume.", "known_error": "They weren't checked against measurements. They leave out anharmonicity, expansion, the glass transition and the configurational entropy.", "heat_capacity_j_per_g_k": {"100 K": 0.206, "150 K": 0.243, "200 K": 0.264, "250 K": 0.278, "300 K": 0.287, "400 K": 0.298, "500 K": 0.303, "600 K": 0.306}, "vibrational_entropy_at_300_k_j_per_k_and_mole_of_atoms": 40.3, "zero_point_energy_mev_per_atom": 32.5}, "vibrations": {"method": "Our sums over the same harmonic r²SCAN+rVV10 modes and Allen–Feldman diffusivities of our DFT code, with the cells pooled. A participation ratio is 1 where all atoms share a mode's energy equally.", "known_error": "They weren't checked against measurements. In four cells of various glasses, VASP's wavenumbers agreed within about 5 cm⁻¹ (root mean square). So small a cell describes the lowest band poorly, and overstates a localised mode's participation ratio.", "columns": ["per cent of the modes", "their mean diffusivity in mm²/s", "per cent of the conductivity at 300 K", "their mean participation ratio at Γ", "per cent of the infrared intensity at Γ, by the Born charges of cells 1, 4 and 6"], "by_wavenumber_per_cm": {"0 to 50": [18.3, 0.293, 49.3, 0.37, 3.3], "50 to 100": [24.3, 0.147, 32.8, 0.34, 9.3], "100 to 150": [15.1, 0.068, 9.2, 0.22, 8.9], "150 to 200": [13.8, 0.044, 5.3, 0.16, 8.7], "200 to 250": [4.8, 0.021, 0.8, 0.1, 7.2], "250 to 300": [4.7, 0.013, 0.5, 0.05, 5.5], "300 to 350": [4.3, 0.008, 0.3, 0.04, 5.4], "350 to 400": [2.7, 0.021, 0.4, 0.08, 1.3], "400 to 450": [3.3, 0.006, 0.1, 0.06, 1.0], "450 to 500": [2.2, 0.032, 0.4, 0.05, 16.1], "500 to 550": [2.6, 0.044, 0.6, 0.06, 21.7], "550 to 600": [3.1, 0.013, 0.2, 0.07, 10.1], "600 to 650": [0.9, 0.003, 0.0, 0.05, 1.5]}}, "dielectric_response": {"method": "Perturbation theory in r²SCAN+rVV10 by our DFT code, on one shifted k-point, with the ions' part from the harmonic modes at Γ. One soft mode can dominate that part in a cell, so these are medians over cells 1, 4 and 6.", "known_error": "These weren't checked against measurements, and defect levels in a quenched cell's gap can inflate them. In 99 chalcogenide cells the electronic constant was a median 6% above that of a method in VASP, and the static one 9%. In cells 1, 4 and 6, the program warned that the k-points may be too few for this response.", "electronic_dielectric_constant": 11.5, "static_dielectric_constant": 29.5, "mean_born_charges_e": {"S": -1.53, "Si": 2.86, "Te": 0.66}}, "run_times": ["r²SCAN+rVV10 relaxation, perturbation theory with a field and Allen–Feldman sums in our DFT code, 3 runs (100 atoms): 829 to 1,185 s each on 16 vCPUs (AMD EPYC).", "r²SCAN+rVV10 relaxation, perturbation theory and Allen–Feldman sums in our DFT code, 3 runs (100 atoms): 720 to 790 s each on 16 vCPUs (AMD EPYC)."]}